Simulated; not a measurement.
{"formula": "CoBe2", "space_group": "Cmcm", "property": "plasma frequency and Fermi velocity", "method": {"name": "r²SCAN", "program": "The DFT code and BoltzTraP2 26.3.1", "known_error": "In our tests on 28 metals, its plasma frequencies missed the measured ones by 13% in the median and were mostly too high, most of all in the magnets Fe and FeSn, at 1.7 and 2.6 times the measured."}, "notes": ["BoltzTraP2 interpolated the bands from 688 irreducible k-points. The sums over the Fermi surface are at 300 K, without spin–orbit coupling. The plasma frequency is Drude's, unscreened. All electrons are taken to have one mean free path λ, which isn't calculated. Correlations that make electrons heavier are left out.", "The remaining notes are on the crystal's structure and ground state.", "r²SCAN puts the magnetic metals Cr, Fe and Co too low in energy beside many of their compounds, so one that has been made can seem unstable, most of all where that element is among its competing phases."], "structure": {"cell": {"a": 2.598, "b": 10.877, "c": 3.507}, "sites": [["Co", "4c", 0, 0.0943, 0.25], ["Be", "4c", 0, 0.4283, 0.25], ["Be", "4c", 0, 0.7605, 0.25]], "relaxed_in": "r²SCAN", "starting_structure": "a calculated one from the Alexandria database"}, "values": {"plasma_frequency_eV": 4.89, "rms_fermi_velocity_1e5_m_per_s": 5.01, "resistivity_times_mean_free_path_1e-16_ohm_m2": 10.7, "lowest_plasma_frequency_eV": 3.79, "highest_plasma_frequency_eV": 6.4, "resistivity_times_mean_free_path_along_best_axis_1e-16_ohm_m2": 6.71, "resistivity_times_mean_free_path_along_worst_axis_1e-16_ohm_m2": 16.3}, "ground_state": {"method": "r²SCAN", "program": "dft", "energy_above_hull_meV_per_atom": 2, "magnetic_order": "none"}, "notes_on_the_results": {"notes": ["The plasma frequency is 6.40 eV along c, 4.06 along a and 3.79 along b, with a root mean square of 4.89. On their own k-mesh, these sums have 0.30 states per eV and atom at the Fermi level.", "The resistivity times λ is 6.71 × 10⁻¹⁶ Ω m² along c, 14.1 along a and 16.3 along b, with a harmonic mean of 10.7."]}, "run_times": {"this_property": ["r²SCAN single point with band energies, 3 runs (6 atoms, 900 k-points): from 4 s (bands at 320 k-points) to 19 s (bands at 688 k-points) on 4 vCPUs, summing to 30 s.", "BoltzTraP2, band interpolation and Boltzmann transport, 2 runs (6 atoms, 4 bands): 5 s (268 irreducible k-points) and 6 s (688 irreducible k-points) on 4 vCPUs (AMD EPYC).", "Together these used 2.7 vCPU-minutes."]}}